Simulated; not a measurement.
{"formula": "MgAu2F8", "space_group": "C2/m", "property": "surface energy and band edges", "of": {"face": "(1 1 -1)", "termination": "F, with F at 0.28 Å, Au (out of AuF) at 1.13 Å, F (out of AuF) at 2.01 Å, F at 2.37 Å and Mg at 3.52 Å beneath it as cut"}, "method": {"name": "r²SCAN+rVV10 on a slab, with HSE06 for the band edges that are marked so", "program": "dft", "known_error": "In our tests on ten faces, ionisation energies were on average 0.4 eV off in HSE06 and 0.8 in r²SCAN, and up to 1.1 and 1.7 too low (MgO), and seven faces' affinities 0.3 and 0.4 eV off on average, and up to 0.9 and 1.2; the surface energy is untested."}, "notes": ["Layers, chains or molecules can stay where the learned potential left them, with forces under the limit, so the outer atoms' moves are unsure.", "The cut isn't flat, but goes round some atoms.", "The cut breaks 5.3 Mg–F (2.03 Å) bonds per nm², besides 5.3 Au–F (2.66 Å) contacts, for the two new faces together.", "The slab is bare and stoichiometric. A learned potential (PET-OMat) chose its cut and starting positions, from which r²SCAN+rVV10 relaxed it, with its middle held. A reconstruction may have been missed.", "The values leave out spin–orbit coupling.", "The remaining notes are on the crystal's structure and ground state.", "In our tests on compounds of Rh, Ir, Pd, Pt or Au with oxygen or a halogen, the gap in r²SCAN+rVV10 was typically 30 to 50% narrower than HSE06's, which may itself be too wide."], "caution": "Some of these results are doubtful; see the notes after them.", "structure": {"cell": {"a": 8.841, "b": 6.432, "c": 5.321, "beta": 102.71}, "sites": [["Mg", "2a", 0, 0, 0], ["Au", "4i", 0.3515, 0, 0.7438], ["F", "4i", 0.1317, 0, 0.7485], ["F", "4i", 0.4323, 0, 0.2565], ["F", "8j", 0.1427, 0.1983, 0.2373]], "relaxed_in": "r²SCAN+rVV10", "starting_structure": "a calculated one from the Alexandria database", "slab": {"atoms": 55, "thickness_A": 19.6, "surface_cell": {"a": 5.47, "b": 6.92, "gamma": 83.9}}}, "values": {"surface_energy_J_per_m2": 0.36, "ionisation_energy_eV": 8.58, "electron_affinity_eV": 6.49, "ionisation_energy_hse06_eV": 9.63, "electron_affinity_hse06_eV": 5.95, "gap_at_face_eV": 2.09, "tensile_surface_stress_averaged_over_directions_N_per_m": -0.1, "outer_atoms_move_out_from_slab_middle_A": {"F": -2.42}}, "ground_state": {"method": "r²SCAN+rVV10", "program": "dft", "energy_above_hull_meV_per_atom": 21, "magnetic_order": "none"}, "notes_on_the_results": {"notes": ["Relaxing forms new Mg–F bonds of 2.08 Å in place of severed ones.", "It moves F atoms by up to 2.8 Å, so the values are of a face that has rearranged, and may no longer end as it was cut.", "The remaining notes are on the crystal's structure and ground state.", "The crystal lies 21 meV per atom above another structure of this formula, a measured one (COD 1510402) in space group P2_1/c."]}, "run_times": {"this_property": ["The learned potential PET-OMat, first guess at the structure, which DFT may not use (11 atoms): 13 s on 4 vCPUs (Intel Xeon).", "The learned potential PET-OMat, screening and relaxations of candidate slabs, 3 runs (at most 128 atoms): from 2.1 min (1 face) to 8.8 min (13 faces) on 16 vCPUs (AMD EPYC), summing to 13 min.", "r²SCAN+rVV10 relaxation in a fixed cell, 8 runs (cell with vacuum): from 8 s (33 atoms, 9 k-points, 5 steps) to 85 s (44 atoms, 12 k-points, 9 steps) on 16 vCPUs, summing to 3.5 min.", "r²SCAN+rVV10 single point, 10 runs (cell with vacuum): from 10 s (33 atoms, 6 k-points) to 30 s (33 atoms, 16 k-points) on 16 vCPUs, summing to 2.8 min.", "r²SCAN+rVV10 single point, 4 runs: from 16 s (11 atoms, 80 k-points) to 37 s (33 atoms, 9 k-points, cell with vacuum) on 4 vCPUs (Intel Xeon), summing to 93 s.", "r²SCAN+rVV10 single point with band energies, 4 runs (cell with vacuum): from 25 s (44 atoms, 16 k-points, bands at 38 k-points) to 43 s (44 atoms, 16 k-points, bands at 24 k-points) on 16 vCPUs, summing to 2.2 min.", "r²SCAN+rVV10 single point with band energies, 2 runs (11 atoms, bands at 1 k-point): 12 s (50 k-points) and 13 s (75 k-points) on 4 vCPUs (Intel Xeon).", "HSE06 single point with band energies (11 atoms, 75 k-points, bands at 4 k-points): 14 s on 16 vCPUs (AMD EPYC).", "HSE06 single point, 3 runs (33 atoms, cell with vacuum): from 23 s to 82 s (both of those: 9 k-points) on 16 vCPUs, summing to 3.1 min.", "Together these used 6.8 vCPU-hours.", "These runs were for 4 cuts of its faces together."]}}